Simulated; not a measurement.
{"formula": "VPd6Cu2", "space_group": "C2/m", "property": "altermagnetism and spin splitting", "method": {"name": "r²SCAN", "program": "dft", "known_error": "Its classing of a given order agreed with a second analysis for all 137 antiferromagnets in our tests, so it is as sure as the calculated order and structure."}, "notes": ["The remaining notes are on the crystal's structure and ground state.", "r²SCAN can give a metal moments that are too large, or that the real one lacks, and can choose the wrong order."], "values": {"is_altermagnet": false, "largest_spin_moment_within_a_sphere_μB": 1.32}, "structure": {"cell": {"a": 8.419, "b": 3.914, "c": 7.992, "beta": 105.91}, "sites": [["V", "2a", 0, 0, 0], ["Pd", "4i", 0.0037, 0, 0.318], ["Pd", "4i", 0.3348, 0, 0.4446], ["Pd", "4i", 0.3381, 0, 0.1039], ["Cu", "4i", 0.3272, 0, 0.7742]], "relaxed_in": "r²SCAN", "starting_structure": "a calculated one from the Alexandria database"}, "ground_state": {"method": "r²SCAN", "program": "dft", "energy_above_hull_meV_per_atom": 30, "magnetic_order": "antiferromagnetic"}, "notes_on_the_results": {"notes": ["In the calculated order, spins are opposed in all of the V–V pairs at 3.91 Å and in half at 4.64 Å. The real crystal's pattern can be another.", "It isn't an altermagnet, since a translation takes one spin's atoms to the other's, which makes the two spins' bands the same at every k-point. None of the orders that were searched is one."]}}